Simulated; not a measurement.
{"formula": "Zn2CrN3", "space_group": "Cmc2_1", "property": "magnetocrystalline anisotropy and orbital moments", "method": {"name": "r²SCAN with spin–orbit coupling, in the projected form, by second variation, summed by tetrahedra, without the spins' canting", "program": "dft", "known_error": "On 20 ferromagnetic metals in our tests, given their measured structures and orders, it had the measured easy direction for 16 and the anisotropy constant within a factor of two for 10, but another order can reverse its sign. r²SCAN has no unique form for spins that can tilt. On 60 random magnets with small cells, in the DFT code but with smearing, older PAW data and coarser k-meshes, the spin–orbit part in its multicollinear form, which we trust less, differed from the projected form's by a median of 21%, and had the other sign for 6."}, "notes": ["The anisotropy is for 0 K, and includes the dipolar energy. We haven't tested the orbital moments against measurements.", "An element's sites are numbered as they come in the structure.", "The remaining notes are on the crystal's structure and ground state.", "r²SCAN can give a metal moments that are too large, or that the real one lacks, and can choose the wrong order."], "caution": "Some of these results are doubtful; see the notes after them.", "structure": {"cell": {"a": 9.479, "b": 5.532, "c": 5.164}, "sites": [["Zn", "8b", 0.1638, 0.1659, 0], ["Cr", "4a", 0, 0.3333, 0.4866], ["N", "4a", 0, 0.3598, 0.8442], ["N", "8b", 0.1535, 0.183, 0.3928]], "relaxed_in": "r²SCAN", "starting_structure": "a calculated one from the Materials Project"}, "values": {"anisotropy_constant_MJ_per_m3": 0.0084, "anisotropy_energy_meV_per_magnetic_atom": 0.0035, "easy_axis": "b", "hard_axis": "a", "direction_is_clear_of_the_k_point_error": false, "spin_magnetisation_T": 0.17, "orbital_moments_μB": {"spins along b": {"Cr": -0.011}, "spins along c": {"Cr": -0.012}}}, "ground_state": {"method": "r²SCAN", "program": "dft", "energy_above_hull_meV_per_atom": 42, "magnetic_order": "ferromagnetic"}, "notes_on_the_results": {"notes": ["Spin–orbit coupling is added to the collinear state by second variation. In r²SCAN the spin moments within atomic spheres are Cr 0.94, N1 −0.06, N2 −0.07 μB.", "The easiest direction comes out as b. Spins along c cost 0.0035 meV per magnetic atom more, and along a, the hardest, 0.0949. The barrier between the first two is K = 0.0084 MJ/m³, to within about 0.0180 from the k-points and how they are summed. K is too near its error, so which direction is easier isn't settled.", "In meV per magnetic atom, the energy along c less that along b is made of +0.0053 from spin–orbit coupling in second variation with smearing, +0.0001 from removing the smearing and −0.0018 from the dipolar fields between the atoms (without a sample's shape). Half the change in each element's spin–orbit energy is Zn +0.0047, Cr +0.0013, N −0.0008. That splits what two elements cause together equally between them, and would add up to the first part if second order were exact.", "Orbital moments are means over a site's atoms, projected on orthogonalised (Löwdin) atomic orbitals, in second variation, and positive where parallel to the atom's spin.", "The anisotropy field 2|K|/M would be 0.122 T and the hardness 0.60, but no field, magnetic hardness or energy product is given as a value, since K's sign isn't settled.", "The dipolar part is summed over the spin density of the run without spin–orbit coupling. It leaves out each atom's field on itself, taking an atom to be all the points that lie nearest to it. With touching spheres as the atoms, it would be −0.0011 meV per magnetic atom, in place of −0.0018.", "In its projected form, r²SCAN sees the spin density only along the direction that is being tested, so a tilt of the spins away from that direction has no exchange field. Symmetry lets the spins cant when they lie along some of these directions. The projected form leaves out the energy of that canting, which can exceed the whole anisotropy, and reverse its sign.", "The finest k-mesh has 2,304 points. The directions' energies are summed on it by tetrahedra, which have no smearing but converge more slowly with the k-mesh. The density, the spin and orbital moments and the elements' shares have a Gaussian smearing of 0.1 eV. The PAW data and the cutoff, of 561 eV, are the defaults of the DFT code.", "The remaining notes are on the crystal's structure and ground state.", "The ground state's bands, in r²SCAN, touch or overlap only slightly, and that functional can close a real gap."]}, "run_times": {"this_property": ["r²SCAN single point (12 atoms, 288 k-points, spin-polarised): 28 s on 4 vCPUs (Intel Xeon).", "NumPy and SciPy, dipolar sum over the spin density: 5 s on 4 vCPUs (Intel Xeon).", "r²SCAN single point with force-theorem magnetic anisotropy, continued from the converged state (12 atoms, 288 k-points, 2,304-point k-mesh for the non-self-consistent bands, spin-polarised): 3.6 min on 4 vCPUs (Intel Xeon).", "Together these used 16 vCPU-minutes."]}}